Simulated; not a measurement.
{"formula": "MgSe", "space_group": "P6_3mc", "property": "surface energy and band edges", "of": {"face": "(2 1 -3 0)", "termination": "MgSe, with MgSe at 0.46 Å beneath it as cut"}, "method": {"name": "r²SCAN+rVV10 on a slab, with HSE06 for the band edges that are marked so", "program": "dft", "known_error": "In our tests on ten faces, ionisation energies were on average 0.4 eV off in HSE06 and 0.8 in r²SCAN, and up to 1.1 and 1.7 too low (MgO), and seven faces' affinities 0.3 and 0.4 eV off on average, and up to 0.9 and 1.2; the surface energy is untested."}, "notes": ["The cut breaks 7.9 Mg–Se (2.57 Å) bonds per nm², for the two new faces together.", "The slab is bare and stoichiometric. A learned potential (PET-OMat) chose its cut and starting positions, from which r²SCAN+rVV10 relaxed it, with its middle held. A reconstruction may have been missed.", "The remaining notes are on the crystal's structure and ground state.", "A real form can lie above another if it is made at high pressure or temperature. DFT can also misrank two forms, as r²SCAN puts rutile above anatase, and hcp Co above bcc.", "The gap in r²SCAN+rVV10 is typically 20 to 30% too narrow, by our tests."], "values": {"surface_energy_J_per_m2": 0.61, "ionisation_energy_eV": 6.59, "electron_affinity_eV": 3.26, "ionisation_energy_hse06_eV": 6.89, "electron_affinity_hse06_eV": 3.2, "gap_at_face_eV": 3.33, "tensile_surface_stress_averaged_over_directions_N_per_m": 0.2, "outer_atoms_move_out_from_slab_middle_A": {"Mg": -0.49, "Se": 0.14}}, "structure": {"cell": {"a": 4.208, "c": 6.791}, "sites": [["Mg", "2b", "1/3", "2/3", 0], ["Se", "2b", "1/3", "2/3", 0.3787]], "relaxed_in": "r²SCAN+rVV10", "starting_structure": "a calculated one from the Materials Project", "slab": {"atoms": 48, "thickness_A": 16.5, "surface_cell": {"a": 6.79, "b": 11.13, "gamma": 90.0}}}, "ground_state": {"method": "r²SCAN+rVV10", "program": "dft", "energy_above_hull_meV_per_atom": 19, "magnetic_order": "none"}, "notes_on_the_results": {"notes": ["The remaining notes are on the crystal's structure and ground state.", "The crystal lies 19 meV per atom above another structure of this formula, a measured one (COD 9008673) in space group Fm-3m."]}, "run_times": {"this_property": ["The learned potential PET-OMat, first guess at the structure, which DFT may not use (4 atoms): 7 s on 4 vCPUs (AMD EPYC).", "The learned potential PET-OMat, screening and relaxations of candidate slabs, 3 runs (at most 128 atoms): from 32 s (1 face) to 2.4 min (12 faces) on 16 vCPUs (AMD EPYC), summing to 3.9 min.", "r²SCAN+rVV10 relaxation in a fixed cell, 6 runs (cell with vacuum, 3 steps): from 35 s (16 atoms, 12 k-points) to 3.4 min (48 atoms, 6 k-points) on 16 vCPUs (AMD EPYC), summing to 9.9 min.", "r²SCAN+rVV10 single point, 9 runs: from 4 s (4 atoms, 108 k-points) to 92 s (24 atoms, 15 k-points, cell with vacuum) on 4 vCPUs (AMD EPYC), summing to 5.2 min.", "r²SCAN+rVV10 single point, 3 runs (cell with vacuum): from 39 s (40 atoms, 9 k-points) to 1.7 min (32 atoms, 6 k-points) on 16 vCPUs, summing to 3.7 min.", "r²SCAN+rVV10 single point with band energies, 3 runs (cell with vacuum): from 62 s (24 atoms, 15 k-points, bands at 26 k-points) to 3.8 min (48 atoms, 6 k-points, bands at 14 k-points) on 16 vCPUs (AMD EPYC), summing to 7.2 min.", "r²SCAN+rVV10 single point with band energies (4 atoms, 75 k-points, bands at 1 k-point): 6 s on 4 vCPUs (AMD EPYC).", "HSE06 single point with band energies (4 atoms, 75 k-points, bands at 1 k-point): 5 s on 16 vCPUs (AMD EPYC).", "HSE06 single point, 3 runs (cell with vacuum): from 74 s (16 atoms, 6 k-points) to 10 min (32 atoms, 4 k-points) on 16 vCPUs (AMD EPYC), summing to 15 min.", "Together these used 11 vCPU-hours.", "These runs were for 3 cuts of its faces together."]}}